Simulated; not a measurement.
{"formula": "Pt2RhSb", "space_group": "P4/mmm", "property": "surface energy and work function", "of": {"face": "(1 1 1)", "termination": "Pt2RhSb, with Pt2RhSb at 2.31 Å beneath it as cut"}, "method": {"name": "r²SCAN on a slab", "program": "dft", "known_error": "In our r²SCAN tests, work functions were 0.2 eV too low on average and up to 0.7 (37 faces of 16 crystals), and five elements' mean surface energies within 21% of measurement; compounds' are untested."}, "notes": ["The surface stress is rough: in our test on one face of a metal, it went from 0.8 to 1.9 N/m with the mesh and the thickness.", "The cut breaks 14.4 Pt–Rh (2.85 Å), 14.4 Pt–Sb (2.85 Å), 7.2 Pt–Pt (2.79 Å) and 7.2 Rh–Sb (2.79 Å) bonds per nm², for the two new faces together.", "The slab is bare and stoichiometric. A learned potential (PET-OMat) chose its cut and starting positions, from which r²SCAN relaxed it, with its middle held. A reconstruction may have been missed, and no other thickness was tried.", "The values leave out spin–orbit coupling."], "caution": "Some of these results are doubtful; see the notes after them.", "structure": {"cell": {"a": 3.949, "c": 4.118}, "sites": [["Pt", "2e", 0, 0.5, 0.5], ["Rh", "1a", 0, 0, 0], ["Sb", "1c", 0.5, 0.5, 0]], "relaxed_in": "r²SCAN", "starting_structure": "a calculated one from the Alexandria database", "slab": {"atoms": 28, "thickness_A": 16.2, "surface_cell": {"a": 5.58, "b": 5.71, "gamma": 60.7}}}, "values": {"surface_energy_J_per_m2": 1.16, "work_function_eV": 4.89, "tensile_surface_stress_averaged_over_directions_N_per_m": 4.4, "outer_atoms_move_out_from_slab_middle_A": {"Pt": -0.01, "Rh": -0.07, "Sb": 0.1}}, "ground_state": {"method": "r²SCAN", "program": "dft", "energy_above_hull_meV_per_atom": 63, "magnetic_order": "none"}, "notes_on_the_results": {"notes": ["Relaxed in a learned potential, the crystal itself gains a little by distorting, which may have lowered this surface energy by up to 0.06 J/m²."]}, "run_times": {"this_property": ["The learned potential PET-OMat, first guess at the structure, which DFT may not use (4 atoms): 10 s on 4 vCPUs (AMD EPYC).", "The learned potential PET-OMat, screening and relaxations of candidate slabs, 3 runs (at most 112 atoms): from 42 s (1 face) to 2.9 min (13 faces) on 16 vCPUs (AMD EPYC), summing to 4.4 min.", "r²SCAN relaxation in a fixed cell, 5 runs (cell with vacuum): from 29 s (16 atoms, 100 k-points, 5 steps) to 1.8 min (40 atoms, 35 k-points, 6 steps) on 16 vCPUs (Intel Xeon), summing to 5.4 min.", "r²SCAN single point, 5 runs: from 27 s (8 atoms, 1,610 k-points) to 1.8 min (40 atoms, 70 k-points, cell with vacuum) on 16 vCPUs (Intel Xeon), summing to 6.2 min.", "r²SCAN single point, 5 runs: from 21 s (4 atoms, 3,136 k-points) to 90 s (16 atoms, 196 k-points, cell with vacuum) on 4 vCPUs (Intel Xeon), summing to 5.0 min.", "Together these used 4.6 vCPU-hours.", "These runs were for 5 cuts of its faces together."]}}